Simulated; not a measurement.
{"formula": "Co4IrS8", "space_group": "C2/m", "property": "orbital make-up of the electronic states", "method": {"name": "r²SCAN, with Löwdin's projections of the states", "program": "our DFT code", "known_error": "In our tests on 61 crystals, our DFT code and VASP agreed within 0.05 eV on a centre and 1 point on a share nine times in ten, but another choice of orbitals often changes a share by 10 to 60% of itself, and typically moves a centre by 0.1 eV, or by 0.3 for an early metal's d and 0.7 for a metal's p."}, "notes": ["Our DFT code projects the states on free atoms' orbitals, made orthogonal by Löwdin's method, and our own script averages over energy, so counts and shares are approximate.", "A shell's centre is the mean energy of the middle 80% of its filled states, over all its element's atoms, and its marks are the means around their 10% and 90% points. Its count includes its share of the bonds, so a formally empty shell has one too.", "Energies are from the Fermi level, and states are counted down to −12 eV, or −17 for S 3p. A shell may have gaps between its marks, so its centre is a mean and needn't be a level. Weight in a distant band can pull a mark far out, and the centre too.", "Densities of states are of both spins, and are converged to about 5%, except beside narrow peaks and in dips. Those at the Fermi level are averaged over about 0.1 eV, so beside a steep edge they take in its tail.", "The rest of the states lies in shells that aren't named, such as most elements' outer s, or in no orbital, as between the atoms. Most metals' empty p shells aren't projected on, so their neighbours' counts and shares take in part of that weight.", "These states are calculated without spin–orbit coupling, which would split Ir 5d.", "The remaining notes are on the crystal's structure and ground state.", "The magnetic orders were compared without spin–orbit coupling, which is strong on Ir, and can change which is lowest.", "r²SCAN can give a metal moments that are too large, or that the real one lacks, and can choose the wrong order."], "caution": "The crystal's structure or ground state is in some doubt; see the notes after the results.", "values": {"filled_shells": {"Co 3d": {"electrons_per_atom": 7.7, "centre_eV": -2.0, "lower_mark_eV": -4.5, "upper_mark_eV": -0.7}, "Ir 5d": {"electrons_per_atom": 7.4, "centre_eV": -3.88, "lower_mark_eV": -6.6, "upper_mark_eV": -1.2}, "S 3p": {"electrons_per_atom": 4.4, "centre_eV": -4.07, "lower_mark_eV": -6.7, "upper_mark_eV": -0.9}}, "states_at_the_fermi_level_per_eV_per_atom": 0.11, "mean_states_per_eV_per_atom_in_ranges_from_the_fermi_level": {"−1.5 to 0 eV": 1.1, "−0.3 to 0 eV": 0.52, "0 to 0.3 eV": 0.27, "0 to 1.5 eV": 0.37}, "shares_at_the_fermi_level_percent": {"S 3p": 55, "Co 3d": 38, "Ir 5d": 4, "the rest": 3}, "states_at_the_fermi_level_per_eV_per_atom_of_its_element": {"Co 3d": 0.13, "Ir 5d": 0.059, "S 3p": 0.096}}, "structure": {"cell": {"a": 10.315, "b": 6.726, "c": 7.707, "beta": 131.34}, "sites": [["Co", "4g", 0, 0.2654, 0], ["Co", "4i", 0.2692, 0, 0.5098], ["Ir", "2c", 0, 0, 0.5], ["S", "4i", 0.0191, 0, 0.8263], ["S", "4i", 0.4625, 0, 0.1616], ["S", "8j", 0.2215, 0.2423, 0.6677]], "relaxed_in": "r²SCAN", "starting_structure": "a calculated one from the Alexandria database"}, "ground_state": {"method": "r²SCAN", "program": "our DFT code", "energy_above_hull_meV_per_atom": 81, "magnetic_order": "antiferromagnetic", "kind_of_order_is_decided_in_this_method": false}, "notes_on_the_results": {"notes": ["Within 1.5 eV of the Fermi level the density of states, per eV and atom and averaged over about 0.1 eV, is highest (1.78) at −1.30 eV. It stays above half of that from −1.83 to −0.63 eV, which reaches beyond those 1.5 eV. Within 1.5 eV of the Fermi level it is lowest (0.11) at +0.45 eV.", "The remaining notes are on the crystal's structure and ground state.", "The magnetic order is undecided, since the lowest states are too close to rank with confidence.", "The ground state's bands, in r²SCAN, touch or overlap only slightly, and that functional can close a real gap.", "Spin–orbit coupling takes the ground state's density of states at the Fermi level from 0.11 to 0.07 per eV per atom."]}, "run_times": {"this_property": ["Our DFT code, r²SCAN single point with density of states (26 atoms, 147 k-points, 864-point k-mesh for the density of states, spin-polarised): 5.1 min on 16 vCPUs (AMD EPYC)."]}}